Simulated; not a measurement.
{"formula": "Mo3Se4S2", "space_group": "P3m1", "property": "quasiparticle band gap", "method": {"name": "G₀W₀ from r²SCAN, without phonons or spin–orbit coupling, but for the values that name the coupling", "program": "dft", "known_error": "In our tests on nine chalcogenides, nitrides and silicides of early transition metals, G₀W₀ from r²SCAN missed the measured gap by 0.15 eV on average, and was usually too wide."}, "notes": ["For the gap with spin–orbit coupling, each band edge is moved as the coupling moves it in r²SCAN.", "The DFT code gives the quasiparticle levels, and our own scripts extrapolate them in plane waves and k-points and interpolate them onto a denser mesh of k-points."], "structure": {"cell": {"a": 3.258, "c": 19.924}, "sites": [["Mo", "1a", 0, 0, 0], ["Mo", "1a", 0, 0, 0.3496], ["Mo", "1b", "1/3", "2/3", 0.6691], ["Se", "1a", 0, 0, 0.5852], ["Se", "1a", 0, 0, 0.7532], ["Se", "1b", "1/3", "2/3", 0.084], ["Se", "1b", "1/3", "2/3", 0.916], ["S", "1b", "1/3", "2/3", 0.2729], ["S", "1b", "1/3", "2/3", 0.4265]], "relaxed_in": "r²SCAN+rVV10", "starting_structure": "a calculated one from the Alexandria database"}, "values": {"band_gap_eV": 0.92, "gap_type": "indirect", "valence_top_at": "A", "conduction_bottom_at": "H", "least_direct_gap_eV": 1.05, "least_direct_gap_at": "H", "numerical_error_eV": 0.08, "quasiparticle_weight_at_valence_top": 0.74, "quasiparticle_weight_at_conduction_bottom": 0.73, "gap_between_the_same_states_in_r²SCAN_eV": 0.55, "gap_between_the_same_states_with_bare_exchange_eV": 5.2, "band_gap_with_spin_orbit_eV": 0.91, "gap_type_with_spin_orbit": "indirect, but nearly direct", "least_direct_gap_with_spin_orbit_eV": 0.98}, "ground_state": {"method": "r²SCAN+rVV10", "program": "dft", "energy_above_hull_meV_per_atom": 20, "band_gap_eV": 0.55, "magnetic_order": "none"}, "notes_on_the_results": {"notes": ["G₀W₀ starts from r²SCAN without rVV10, whose gap on this structure is 0.55 eV.", "On 98 k-points, with the screening and the empty bands cut off at 100 eV, G₀W₀'s gap is an unconverged 0.96 eV. Extrapolating the mesh, from 36 and 98 points, changes that by 0.00 eV. Extrapolating the basis, by runs with harder PAW files and cutoffs of up to 260 eV on a coarser mesh, and by a remainder that is fitted to higher cutoffs in small cells, changes it by −0.04 eV. An edge lies between the mesh's points, where the correction is interpolated. The numerical error is about ±0.08 eV, mostly from the basis.", "Spin–orbit coupling changes r²SCAN's gap by under 0.02 eV.", "The remaining notes are on the crystal's structure and ground state.", "The crystal lies 20 meV per atom above another structure of this formula, one from our own calculations in space group Cmcm."]}, "run_times": {"this_property": ["G₀W₀@r²SCAN quasiparticle energies with their ground state, 4 runs (9 atoms): from 21 s (9 k-points, 475 bands, 100 eV screening cutoff) to 66 s (9 k-points, 941 bands, 165 eV screening cutoff) on 4 vCPUs (Intel Xeon), summing to 3.0 min.", "G₀W₀@r²SCAN quasiparticle energies with their ground state, 2 runs (9 atoms): 26 s (98 k-points, 475 bands, 100 eV screening cutoff) and 69 s (9 k-points, 1,803 bands, 260 eV screening cutoff) on 16 vCPUs.", "r²SCAN+rVV10 single point with band energies, 2 runs (9 atoms, 144 k-points): 12 s (bands at 2 k-points) and 17 s (bands at 18 k-points) on 4 vCPUs (Intel Xeon).", "r²SCAN single point, 2 runs (9 atoms): 12 s (98 k-points) and 15 s (288 k-points) on 4 vCPUs (AMD EPYC).", "r²SCAN single point with band energies, 3 runs (9 atoms, 144 k-points): from 11 s (bands at 9 k-points) to 27 s (bands at 105 k-points) on 4 vCPUs (AMD EPYC), summing to 55 s.", "r²SCAN+SOC single point with band energies (9 atoms, 144 k-points, with a search for the band edges over many further k-points): 36 s on 16 vCPUs (Intel Xeon).", "r²SCAN single point with band energies (9 atoms, 144 k-points, bands at 2 k-points): 11 s on 4 vCPUs (Intel Xeon).", "Together these used 55 vCPU-minutes."]}}